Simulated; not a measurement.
{"formula": "KB3H8", "space_group": "P2_1/m", "property": "point defect", "of": {"defect": "B vacancy", "site": ["B", "4f", 0.2097, 0.6383, 0.2683]}, "method": {"name": "r²SCAN supercell at one k-point, searched from several starting structures in PBEsol, corrected for its size, and set against HSE06's band edges", "program": "VASP 6.6.1, with our DFT code for the band edges and the permittivity, and pydefect 0.10.1 for the correction"}, "notes": ["Only the nearest neighbours are listed, so longer bonds may be left out.", "The remaining notes are on the crystal's structure and ground state.", "The gap in r²SCAN is typically 20 to 30% too narrow, by our tests."], "caution": "Some of these results are doubtful; see the notes after them.", "values": {"stable_charges": null, "transition_levels": null, "formation_energy_with_fermi_level_at_valence_band_top_eV": null, "formation_energy_with_fermi_level_in_mid_gap_eV": null}, "structure": {"cell": {"a": 5.204, "b": 8.036, "c": 5.648, "beta": 93.39}, "sites": [["K", "2e", 0.2301, 0.25, 0.3969], ["B", "2e", 0.6265, 0.25, 0.948], ["B", "4f", 0.2097, 0.6383, 0.2683], ["H", "2e", 0.3948, 0.25, 0.9264], ["H", "2e", 0.7154, 0.25, 0.1496], ["H", "4f", -0.0051, 0.5845, 0.2305], ["H", "4f", 0.329, 0.5741, 0.1034], ["H", "4f", 0.3224, 0.5874, 0.4464]], "relaxed_in": "r²SCAN", "starting_structure": "a measured one from the Crystallography Open Database"}, "ground_state": {"method": "r²SCAN", "program": "our DFT code", "energy_above_hull_meV_per_atom": 55, "magnetic_order": "none"}, "notes_on_the_results": {"notes": ["Charges from +3 to −1 were calculated, in a supercell of 96 atoms whose images lie 10.4 Å apart. There, at one mean-value k-point, away from Γ, VASP relaxed 16 defect structures with PBEsol, and then, with r²SCAN, the best at each charge that the defect held. A relaxation stops, often at its first step in the second functional, once it is predicted to gain under 4 meV more in the first or 8 meV in the second, and that gain is counted. One that runs out of steps may have up to 50 meV left. The size correction (after Kumagai and Oba) uses a static permittivity of 4.3 to 6.5 by axis. Of two sites it is on the one that is lowest at a charge of +1, by 0.59 eV in PBEsol. Its other charges were started only there, and on another site its levels may differ.", "The band edges are HSE06's, by our DFT code, 7.4 eV apart. Aligned by the mean electrostatic potential, HSE06's valence-band top lies 0.57 eV below r²SCAN's, and its conduction-band bottom 0.23 eV above r²SCAN's, whose gap is 6.56 eV with the supercell's settings. Unless it is said below, a deep level stays put while those edges move, so its depth changes by that edge's shift.", "The defect's levels aren't settled, since at a charge of +3 the whole cell rearranged. Started from the same rearrangement, the perfect supercell gains nothing that matters in PBEsol, so the rearrangement is the defect's own, and reaches too far for this cell.", "The study goes on without counting those runs of the defect, so none of the numbers below is settled. That leaves no calculated state at a charge of +3, though one there may be stable. It may lie far lower, so any formation energy below may be far too high, and any charge beyond those that were calculated is a guess. As the Fermi level rises through the gap, the defect's charge goes from +2 to +1, then −1. (+2/+1) lies 0.36 eV above the valence-band top and 7.00 eV below the conduction-band bottom. (+1/−1) lies 3.91 eV above the valence-band top and 3.45 eV below the conduction-band bottom. It takes more than one electron at once (negative U), and there the charge 0 lies 0.45 eV higher.", "At a charge of +1, one H atom nearby moves 1.2 Å, and then has 2 B at 1.31 Å, while 2 other H atoms move 0.8 to 0.9 Å, and two H have formed a bond of 0.75 Å. At a charge of +2, with one unpaired electron and 59% of the atoms' spin on two B, one H atom nearby moves 1.2 Å, and then has 1 H at 0.74 Å, while one other H atom moves 1.2 Å. At a charge of −1, one H atom nearby moves 2.0 Å, into the empty site, and then has 1 H at 0.76 Å, while 3 other H atoms move 1.1 to 1.3 Å.", "Formation energy, not settled: 1.23 eV with the Fermi level in mid-gap (−2.81 eV at the valence-band top and −1.99 eV at the conduction-band bottom), with a chemical potential, counted from the element at 0 K, of −0.52 eV for B, in equilibrium with solid K₂B₁₂H₁₂ from the Materials Project and solid KBH₄ from the Materials Project. By these energies the crystal can't form from H₂ at 1000 K and 1 bar (−0.71 eV for H), so, of the growths that its competing phases allow, the one that needs the least of that gas is taken, whether or not it is the best. Where the energy is below zero, the defect would form until it had moved the Fermi level. These energies put the crystal 55 meV per atom above its competing phases of other formulas, so it is taken as level with them, which narrows the chemical potentials' range or fixes them.", "At a charge of 0 the defect can capture an electron from the conduction-band bottom, which frees 3.90 eV. Its luminescence isn't settled, since its levels aren't, so these numbers are only for information. The atoms then move, by 8.2 amu^½ Å in mass-weighted distance, and give 2.74 eV to phonons, so the emission peaks at 1.16 eV. Of that relaxation, 0.42 eV is the correction for the cell's size, mostly for the ions' polarisation beyond it. The motion and its forces are only those within the cell. By the forces that set off that motion, the phonons' mean energy is 78 meV, and so the Huang–Rhys factor is 35. That makes the band 1.09 eV wide at half its height in the cold, and 1.14 eV at 300 K. The two states' parabolas cross 0.12 eV up, which is the classical barrier to capture without light. Any error in HSE06's gap passes into these energies. This capture is at the level (0/−1), 3.46 eV above the valence-band top and 3.90 eV below the conduction-band bottom. That isn't among the levels above, since the state at a charge of 0 misses being stable by 0.45 eV where it comes nearest. In that state, with one unpaired electron and 57% of the atoms' spin on one B, one H atom nearby moves 1.9 Å, into the empty site, and then has 1 H at 0.76 Å, while 2 other H atoms move 1.1 to 1.5 Å.", "At a charge of +3 at least one starting structure didn't settle, or rearranged the whole cell, and is left out.", "These further numbers aren't settled. A state at a charge of +3 isn't counted, since the whole cell rearranged. If it is counted, then by r²SCAN's own states, at +3, +2, +1, 0 and −1, (+3/+1) lies 0.36 eV above the valence-band top."], "on_the_method": {"known_error": "This sort of defect wasn't checked systematically, but donors' levels deeper than 0.1 eV were 0.4 eV from measured ones on average, and anion vacancies' 0.6 eV; formation energies were 0.5 eV off for Schottky and Frenkel pairs, nearly all in halides, and a like calculation of neutral oxygen vacancies was 0.8 eV off."}}, "run_times": {"this_property": ["Our DFT code, r²SCAN single point (24 atoms, 36 k-points): 6 s on 4 vCPUs (Intel Xeon).", "Our DFT code, r²SCAN single point (24 atoms, 168 k-points): 3 s on 16 vCPUs (AMD EPYC).", "Our DFT code, HSE06 single point with band energies (24 atoms, 24 k-points, bands at 7 k-points): 29 s on 16 vCPUs (AMD EPYC).", "Our DFT code, r²SCAN single point with band energies (24 atoms, 84 k-points, bands at 4 k-points): 12 s on 4 vCPUs (Intel Xeon).", "Our DFT code, r²SCAN DFPT Γ-point phonons, permittivity and Born charges with their ground state (24 atoms, 36 k-points, further k-points of its own for the field's response): 23 s on 16 vCPUs (AMD EPYC).", "pydefect, finite-size charge corrections, 19 runs: 2 to 3 s each on 4 vCPUs, summing to 42 s.", "Its runs, timed or not, include those on the perfect crystal, and any on an element, but not those behind its hull of competing phases."]}}